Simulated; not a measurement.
{"formula": "BaCa10Mg2", "space_group": "Fmmm", "property": "orbital make-up of the electronic states", "method": {"name": "r²SCAN, with Löwdin's projections of the states", "program": "our DFT code", "known_error": "In our tests on 61 crystals, our DFT code and VASP agreed within 0.05 eV on a centre and 1 point on a share nine times in ten, but another choice of orbitals often changes a share by 10 to 60% of itself, and typically moves a centre by 0.1 eV, or by 0.3 for an early metal's d and 0.7 for a metal's p."}, "notes": ["Our DFT code projects the states on free atoms' orbitals, made orthogonal by Löwdin's method, and our own script averages over energy, so counts and shares are approximate.", "A shell's centre is the mean energy of the middle 80% of its filled states, over all its element's atoms, and its marks are the means around their 10% and 90% points. Its count includes its share of the bonds, so a formally empty shell has one too.", "Energies are from the Fermi level, and states are counted down to −17 eV. A shell may have gaps between its marks, so its centre is a mean and needn't be a level. Weight in a distant band can pull a mark far out, and the centre too.", "Densities of states are of both spins, and are converged to about 5%, except beside narrow peaks and in dips. Those at the Fermi level are averaged over about 0.1 eV, so beside a steep edge they take in its tail.", "The rest of the states lies in shells that aren't named, such as most elements' outer s, or in no orbital, as between the atoms. Most metals' empty p shells aren't projected on, so their neighbours' counts and shares take in part of that weight.", "The empty d shells of Ba and Ca are projected on for the shares, and not for the counts.", "The d shells of Ba and Ca are wide enough to take in part of the neighbours' states, so their weight at the Fermi level can be too high.", "These states are calculated without spin–orbit coupling, which would split Ba 5p."], "values": {"filled_shells": {"Ba 5p": {"electrons_per_atom": 6.0, "centre_eV": -14.65, "lower_mark_eV": -14.7, "upper_mark_eV": -14.6}}, "states_at_the_fermi_level_per_eV_per_atom": 1.15, "mean_states_per_eV_per_atom_in_ranges_from_the_fermi_level": {"−1.5 to 0 eV": 0.74, "−0.3 to 0 eV": 0.98, "0 to 0.3 eV": 1.35, "0 to 1.5 eV": 1.45}, "shares_at_the_fermi_level_percent": {"Ca 3d": 56, "Ba 5d": 9, "the rest": 35}, "states_at_the_fermi_level_per_eV_per_atom_of_its_element": {"Ba 5d": 1.32, "Ca 3d": 0.84}}, "structure": {"cell": {"a": 7.056, "b": 17.497, "c": 17.942}, "sites": [["Ba", "4a", 0, 0, 0], ["Ca", "8e", 0.25, 0.25, 0], ["Ca", "16m", 0, 0.1037, 0.3857], ["Ca", "16m", 0, 0.1687, 0.182], ["Mg", "8d", 0.25, 0, 0.25]], "relaxed_in": "r²SCAN", "starting_structure": "a calculated one from the Alexandria database"}, "ground_state": {"method": "r²SCAN", "program": "our DFT code", "energy_above_hull_meV_per_atom": 65, "magnetic_order": "none"}, "notes_on_the_results": {"notes": ["Within 1.5 eV of the Fermi level the density of states, per eV and atom and averaged over about 0.1 eV, is highest (1.69) at +1.05 eV. Within 1.5 eV of the Fermi level it is lowest (0.55) at the lower end of that range."]}, "run_times": {"this_property": ["Our DFT code, r²SCAN single point with density of states, 4 runs (13 atoms, 11×11×11 k-mesh for the density of states, spin-polarised): from 3.8 min (6×6×6 k-mesh) to 7.3 min (9×9×9 k-mesh) on 16 vCPUs (AMD EPYC), summing to 21 min.", "Of these, the runs added for the analysis of the shells (methods run: r²SCAN) used 3.0 vCPU-hours.", "Of these, the runs added for the analysis of the Fermi level (methods run: r²SCAN) used 2.7 vCPU-hours.", "A calculation may also rest on runs that weren't added for it."]}}